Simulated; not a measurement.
{"material": "Fm-3m Rh(111) on Pbcn Mo₂C(010)", "family": "joints between two conductors", "design": {"substrate": "Mo2C", "film": "Rh", "fit": 1}, "method": "One abrupt interface between two stoichiometric slabs in vacuum, at 0 K, with the film strained to the substrate. Indices are on the axes of each space group's standard setting. Each crystal was relaxed beforehand in r²SCAN+rVV10 in VASP. The learned potential PET-MAD ranked its faces and endings, and with D3 chose the arrangement, and but for magnetic metals and some other magnets set the film's thinning and inner displacements and each slab's far face, which DFT holds as they are. r²SCAN+rVV10 in our DFT code (PAW, 480 eV, dipole correction) relaxed up to 6 Å on each side of the interface, and the same atoms of each slab alone, for up to three pairs of endings. The values are those of the pair with the highest work of separation less the cost of its two cuts, which is the potential's less what the bare slabs gain in DFT.", "check_against_measurements": {"summary": "The works were compared with published values for 30 pairs. The 6 pairs of solid elements, whose values rest on estimated surface energies, were 0.27 J/m² off (root mean square), but the 24 of a metal on a carbide, nitride or boride, mostly measured as liquid drops and then raised by 28% (the median by which the solid metals' calculated surface energies exceed their liquids' measured surface tensions), were 1.3 J/m² too high on average, and their differences hardly beat predicting none (1.15 against 1.26 J/m²). The work functions of 41 faces, nearly all of elements, were 0.31 eV off, and 0.11 eV too low on average. Works between other compounds, and the distance, are unchecked. About a fifth of the library was added after this comparison: most of its magnets, ordered alloys and semimetals, every crystal of over 24 atoms, and those with Pr, Nd or a noble gas.", "properties": {"work of separation": {"bar": "missed, with an error in a change of 1.18 J/m², against a bar of 0.45 and 1.44 for predicting no change", "least_change_taken_as_resolved": "1.45 J/m²"}, "contact potential": {"bar": "missed, with an error in a change of 0.41 eV, against a bar of 0.30 and 0.82 for predicting no change", "least_change_taken_as_resolved": "0.45 eV"}}}, "warnings": ["Nothing tests how far the two crystals would react in time, or whether this interface could be grown. Other faces, endings or oxygen contents can give very different values."], "substrate": {"formula": "Mo2C", "space_group": "Pbcn", "lattice_lengths_A": [4.721, 6.046, 5.207], "face": "(010)", "cells_in_the_ending": 1, "outer_planes_before_relaxing": "Mo₂C, Mo₂C at 1.5 Å", "on_the_relaxed_bare_face": "each element's outermost atom lies at a depth of 0.0 Å for C and 0.2 Å for Mo", "bare_work_function_eV": 4.41}, "film": {"formula": "Rh", "space_group": "Fm-3m", "lattice_lengths_A": [3.795, 3.795, 3.795], "face": "(111)", "cells_in_the_ending": 1, "outer_planes_before_relaxing": "Rh, Rh at 2.2 Å", "note": "The lattice lengths are the unstrained crystal's, and the bare levels the strained film's.", "bare_work_function_eV": 5.24}, "fit": "4 cells of Rh(111) on 1 of Mo₂C(010), with [1-21] along [100], in 24.6 Å² and 48 atoms; the film is strained by +1.6% and −3.0% in the plane and +0.5% along its normal", "values": {"work_of_separation_J_per_m2": 5.17, "shortest_distance_across_A": 2.04, "contact_potential_eV": 0.83}, "standard_errors": {"work_of_separation_J_per_m2": 0.16, "contact_potential_eV": 0.11, "shortest_distance_across_A": 0.01}, "definitions": {"work_of_separation_J_per_m2": "The energy to part the interface into two relaxed slabs, with the film still strained.", "shortest_distance_across_A": "The shortest distance between an atom of the substrate and one of the film.", "contact_potential_eV": "The film's work function less the substrate's, on the bare faces that join.", "standard_errors": "Rough allowances for tied endings, a field in a slab, charge in r²SCAN's bands or a semimetal's gap on the k-mesh. They aren't statistical, and leave out the method's own error."}, "search": ["the learned potential PET-MAD, with D3's dispersion, relaxed 32 placings of 2 pairs of endings, and has a work of separation of 5.15 J/m² for this one", "Mo₂C ends, before relaxing and in one cell of its face, in Mo₂C, Mo₂C at 1.5 Å"], "other_endings": ["in the same DFT with Mo₂C ending in another arrangement of the same planes, which ranks 0.32 J/m² behind: contact potential +1.05 eV and work of separation 4.85 J/m², with a bare work function of 4.19 eV for Mo₂C and Rh–C nearest across (its joined cell's furthest atom, of Mo, moved 0.17 Å)", "another pair of endings ties with the first, in this ranking or in the potential's alone, so its values could have come first"], "bonding": "shortest distance across 2.04 Å (Rh–C, the film's atom first); contacts within 1.17 times their covalent radii and 0.7 Å of both atoms' shortest: Rh–C 4.1 per nm² at 2.04 Å, Rh–Mo 20.3 per nm² at 2.52–3.19 Å", "structure": {"cell_A": [[4.721, 0.0, 0.0], [0.0, 5.207, 0.0], [0.0, 0.0, 38.4]], "symbols": "Mo Mo C C Mo Mo Mo Mo C C Mo Mo Mo Mo C C Mo Mo Mo Mo C C Mo Mo Rh Rh Rh Rh Rh Rh Rh Rh Rh Rh Rh Rh Rh Rh Rh Rh Rh Rh Rh Rh Rh Rh Rh Rh", "substrate_atoms": 24, "positions_from_the_learned_potential_A": [[1.39, 4.79, 7.63], [3.34, 3.02, 7.63], [2.36, 1.3, 7.41], [0.0, 3.91, 8.94], [1.21, 2.19, 9.01], [3.51, 0.41, 9.0], [3.52, 3.01, 10.46], [1.2, 4.8, 10.46], [4.72, 1.3, 10.49], [2.36, 3.9, 12.0], [3.57, 0.41, 12.0], [1.15, 2.19, 12.01], [1.16, 4.8, 13.48], [3.56, 3.01, 13.48], [2.36, 1.3, 13.48], [4.72, 3.91, 14.98], [1.22, 2.19, 15.03], [3.51, 0.42, 15.03], [3.53, 3.02, 16.44], [1.2, 4.81, 16.43], [4.72, 1.31, 16.55], [2.35, 3.92, 17.94], [3.42, 0.45, 17.96], [1.31, 2.17, 17.95], [2.98, 5.15, 30.99], [3.78, 3.85, 28.84], [2.23, 3.85, 26.67], [3.05, 5.15, 24.48], [3.84, 3.85, 22.26], [2.28, 3.84, 19.96], [2.98, 2.55, 30.99], [3.78, 1.24, 28.84], [2.23, 1.25, 26.67], [3.04, 2.55, 24.45], [3.87, 1.25, 22.3], [2.28, 1.22, 20.16], [0.62, 1.24, 30.99], [1.42, 5.15, 28.84], [4.59, 5.16, 26.67], [0.68, 1.25, 24.48], [1.51, 5.15, 22.31], [4.68, 5.12, 20.08], [0.62, 3.85, 30.99], [1.42, 2.55, 28.84], [4.59, 2.55, 26.67], [0.67, 3.85, 24.48], [1.47, 2.57, 22.29], [4.6, 2.52, 20.03]], "relaxed_positions_A": [[1.39, 4.79, 7.63], [3.34, 3.02, 7.63], [2.36, 1.3, 7.41], [0.0, 3.91, 8.94], [1.21, 2.19, 9.01], [3.51, 0.41, 9.0], [3.52, 3.01, 10.46], [1.2, 4.8, 10.46], [4.72, 1.3, 10.49], [2.36, 3.9, 12.0], [3.57, 0.41, 12.0], [1.15, 2.19, 12.01], [1.17, 4.79, 13.5], [3.54, 3.02, 13.5], [2.36, 1.3, 13.48], [4.72, 3.9, 15.0], [1.2, 2.19, 15.03], [3.52, 0.41, 15.03], [3.54, 3.01, 16.49], [1.18, 4.8, 16.48], [4.72, 1.3, 16.56], [2.35, 3.9, 18.0], [3.41, 0.41, 17.97], [1.3, 2.19, 17.97], [2.99, 5.15, 31.01], [3.79, 3.85, 28.85], [2.24, 3.86, 26.69], [3.06, 5.16, 24.5], [3.86, 3.86, 22.28], [2.3, 3.85, 20.04], [2.99, 2.55, 31.01], [3.79, 1.25, 28.85], [2.24, 1.25, 26.69], [3.05, 2.55, 24.47], [3.89, 1.25, 22.31], [2.29, 1.23, 20.16], [0.63, 1.25, 31.01], [1.43, 5.15, 28.85], [4.6, 5.16, 26.69], [0.69, 1.25, 24.5], [1.52, 5.16, 22.32], [4.7, 5.13, 20.09], [0.63, 3.85, 31.01], [1.43, 2.55, 28.85], [4.6, 2.55, 26.69], [0.69, 3.85, 24.49], [1.49, 2.57, 22.31], [4.61, 2.54, 20.04]], "largest_force_eV_per_A": 0.069}, "run_times": ["structure search with the learned potential PET-MAD and D3 (48 atoms): 89 s on 16 vCPUs (AMD EPYC).", "r²SCAN+rVV10 relaxation of a slab in our DFT code, 5 runs (24 to 48 atoms): 47 to 213 s each on 16 vCPUs (Intel Xeon).", "r²SCAN+rVV10 single point of a slab in our DFT code, 5 runs (24 to 48 atoms): 16 to 93 s each on 16 vCPUs (AMD EPYC, Intel Xeon)."]}